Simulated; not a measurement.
{"formula": "La3Se4", "space_group": "I-43d", "property": "sound speeds, the Debye temperature, and rough estimates of the thermal conductivity", "method": {"name": "Christoffel's equation for sound, starting from the crystal as relaxed in r²SCAN+D3", "program": "dft", "run_in": "r²SCAN+D3", "by_quantity": ["Debye temperature, longitudinal speed of sound, transverse speed of sound: r²SCAN+D3, from the elastic constants"], "in_general": "The elastic constants, from strained cells in the ground state's own method, give the speeds and the Debye temperature. Cahill's model gives the conductivity of a glass, and Slack's formula a rough one for the crystal, with no scattering calculated and the anharmonicity guessed from Poisson's ratio. In our test on 51 measured crystals, with r²SCAN's elastic constants, Slack's was typically off by a factor of 2.6, either way. The ground state's own program gives the stresses. Our own scripts fit the elastic constants to them, and apply the published formulas."}, "caution": "Some of these results are doubtful; see the notes after them.", "structure": {"cell": {"a": 9.048}, "sites": [["La", "12a", 0.375, 0, 0.25], ["Se", "16c", 0.0752, 0.0752, 0.0752]], "relaxed_in": "r²SCAN+D3", "starting_structure": "a measured one from the Crystallography Open Database"}, "values": {"longitudinal_sound_speed_of_a_polycrystal_in_km/s": 4.07, "shear_sound_speed_of_a_polycrystal_in_km/s": 2.05, "Debye_mean_of_the_sound_speeds_in_km/s": 2.3, "highest_sound_speed_in_any_direction_in_km/s": 4.09, "lowest_sound_speed_in_any_direction_in_km/s": 2.03, "acoustic_impedance_of_a_polycrystal_in_MRayl": 26.8, "Debye_temperature_from_the_elastic_constants_in_K": 230, "least_lattice_thermal_conductivity_at_300_K_by_Cahill's_model_in_W/(m_K)": 0.49, "lattice_thermal_conductivity_at_300_K_by_Slack's_formula_in_W/(m_K)": null}, "notes_on_the_results": {"notes": ["Sound, from the elastic constants by the DFT code's r²SCAN+D3: in a polycrystal 4.07 km/s lengthwise and 2.05 in shear, from a bulk modulus of 72.1 GPa, a shear modulus of 27.6 GPa and a density of 6.57 g/cm³. Its acoustic impedance is 26.8 MRayl.", "The three waves' speeds in km/s are 4.09, 2.03 and 2.03 along a. Over all directions they range from 2.03 to 4.09.", "Debye temperature: 230 K, from a mean speed of 2.30 km/s, which is over the single crystal's directions and weights the slowest waves most.", "Cahill's model gives 0.49 W/(m K) at 300 K for the conductivity that its lattice would have as a glass, which is roughly the least that it could have.", "In r²SCAN+D3 it is a metal, whose electrons carry and scatter heat, so Slack's estimate is left out.", "A strain moves atoms by up to 0.08 Å, so a constant may depend on the strain's size."]}, "run_times": {"this_calculation": ["r²SCAN+D3 relaxation in a fixed cell for the elastic constants, 3 runs (14 atoms, 9×9×9 k-mesh): from 46 s (1 step) to 4.6 min (6 steps) on 16 vCPUs, summing to 9.2 min.", "r²SCAN+D3 single point for the elastic constants (14 atoms, 9×9×9 k-mesh): 15 s on 16 vCPUs (AMD EPYC).", "Together these used 2.5 vCPU-hours."]}}